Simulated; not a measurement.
{"formula": "Y2CO", "space_group": "C2/c", "property": "band gap", "method": {"name": "HSE06, without phonons or spin–orbit coupling, but for the values that name the coupling", "program": "dft", "known_error": "In our tests on 27 semiconductors to which it gave under 1 eV, HSE06 missed the measured gap by 0.2 eV on average."}, "notes": ["HSE06's band edges were sought on its k-mesh, at points where the ground state's bands lie at or near their edges, and where its own levels pointed to a narrower gap. So a place that symmetry doesn't fix is usually taken from those bands, and is only rough.", "The change that spin–orbit coupling makes to the gap is from HSE06 made self-consistent with it.", "Coordinates of k are in the reciprocal axes of the conventional cell."], "caution": "Some of these results are doubtful; see the notes after them.", "values": {"band_gap_eV": 0.18, "gap_type": "indirect, but nearly direct", "valence_top_at": "near k = (0.05, 0, 0.46)", "conduction_bottom_at": "zone-boundary point k = (0, 1, 0.5)", "least_direct_gap_eV": 0.2, "least_direct_gap_at": "Γ", "band_gap_with_spin_orbit_eV": 0.18, "least_direct_gap_with_spin_orbit_eV": 0.2}, "structure": {"cell": {"a": 7.002, "b": 14.03, "c": 6.082, "beta": 124.99}, "sites": [["Y", "8f", 0.246, 0.0622, 0.2418], ["Y", "8f", 0.2498, 0.1873, 0.7578], ["C", "4e", 0, 0.6864, 0.25], ["C", "4e", 0, 0.9384, 0.25], ["O", "4e", 0, 0.1882, 0.25], ["O", "4e", 0, 0.437, 0.25]], "relaxed_in": "r²SCAN", "starting_structure": "a calculated one from the Alexandria database"}, "ground_state": {"method": "r²SCAN", "program": "dft", "energy_above_hull_meV_per_atom": 0, "band_gap_eV": 0.0, "magnetic_order": "none"}, "notes_on_the_results": {"notes": ["In so narrow a gap the coupling may have inverted the bands, which this calculation doesn't check.", "The remaining notes are on the crystal's structure and ground state.", "The ground state's bands, in r²SCAN, touch or overlap only slightly, and that functional can close a real gap."]}, "run_times": {"this_property": ["HSE06 single point with band energies, 8 runs (16 atoms): from 19 s (3×3×3 k-mesh, bands at 7 k-points) to 39 s (75 k-points, bands at 5 k-points) on 16 vCPUs (AMD EPYC), summing to 3.5 min.", "r²SCAN+SOC single point with band energies (16 atoms, 120 k-points, with a search for the band edges over many further k-points): 40 s on 16 vCPUs (AMD EPYC).", "HSE06+SOC single point with band energies, 3 runs (16 atoms, 40 k-points): from 1.7 min (bands at 3 k-points) to 2.0 min (bands at 5 k-points) on 32 vCPUs (AMD EPYC), summing to 5.6 min.", "Together these used 4.1 vCPU-hours."]}}